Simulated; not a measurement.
{"formula": "MgSe", "space_group": "P6_3mc", "property": "relaxed structure and formation energy", "method": {"name": "r²SCAN+rVV10", "program": "dft", "known_error": "On compounds with a large volume per atom in our tests, it missed measured formation enthalpies by 0.06 eV per atom and volumes by 1.7% on average. Its competing phases and elements may have used one too. Put on one zero, their energies agreed within 0.13 meV per atom in nine of ten, but about one magnetic run in fifty ended in another state."}, "notes": ["A learned potential took the relaxation's first steps, and DFT finished it. No distortion of lower symmetry was looked for, except any that an order of spins or orbitals brings, so the crystal may be unstable against one.", "The hull is built from a list of measured and predicted phases of these elements, in the same method. Most of those were relaxed by a learned potential and then loosely by DFT, which in a few left the potential's cell as it was.", "The formation energy is relative to hcp Mg and trigonal Se.", "A real form can lie above another if it is made at high pressure or temperature. DFT can also misrank two forms, as r²SCAN puts rutile above anatase, and hcp Co above bcc.", "The gap in r²SCAN+rVV10 is typically 20 to 30% too narrow, by our tests."], "values": {"formation_energy_eV_per_atom": -1.454, "energy_above_hull_meV_per_atom": 19, "cohesive_energy_eV_per_atom": 3.71, "band_gap_eV": 3.33, "gap_is_direct": true, "least_direct_gap_eV": 3.33, "density_g_per_cm3": 3.29, "volume_Å3_per_atom": 26.05, "magnetic_order": "none", "dimensions_of_bonding": 3, "is_polar": true, "nearest_neighbours_Å": {"Mg–Se": 2.57}, "neighbours": {"Mg": "4 Se at 2.57 Å [MgSe₄ tetrahedron]", "Se": "4 Mg at 2.57 Å"}, "lowest_mixture_of_other_formulas": [{"formula": "MgSe2", "space_group": "Pa-3", "share_of_atoms": 0.75, "formation_energy_eV_per_atom": -1.004, "structure_is_from": "the Materials Project"}, {"formula": "Mg", "share_of_atoms": 0.25}], "energy_above_that_mixture_meV_per_atom": -701}, "measured": ["Measured on MgSe (zinc blende, F-43m): band gap 4.05 eV (300 K).", "Measured on MgSe (zincblende, F-43m): band gap 4.0 eV.", "Measured on MgSe (phase not stated): cohesive energy 662 kJ/mol (heats of formation).", "Measured on MgSe (phase not stated): cohesive energy 662 kJ/mol, or 3.43 eV per atom (heats of formation).", "Measured on MgSe (phase not stated): density 4.21 g/cm³.", "Measured on MgSe (phase not stated): density 4.268 g/cm³.", "Measured on MgSe (rock salt, Fm-3m): density 4.21 g/cm³.", "Measured on MgSe (phase not stated): formation enthalpy -1.41 eV/atom (298 K).", "Measured on MgSe (phase not stated): formation enthalpy -272.9 kJ/mol.", "Measured on MgSe (rocksalt, Fm-3m): formation enthalpy -272.3 kJ/mol (298 K)."], "structure": {"cell": {"a": 4.21, "c": 6.789}, "sites": [["Mg", "2b", "1/3", "2/3", 0], ["Se", "2b", "1/3", "2/3", 0.3789]], "relaxed_in": "r²SCAN+rVV10", "before_relaxation": {"source": "a calculated one from the Materials Project", "space_group": "P6_3mc", "cell": {"a": 4.221, "c": 6.817}, "sites": [["Mg", "2b", "1/3", "2/3", 0], ["Se", "2b", "1/3", "2/3", 0.3784]]}}, "notes_on_the_results": {"notes": ["Through its 4 Se, Mg shares corners with 12 Mg (Mg–Se–Mg 109 to 110°).", "The crystal lies 19 meV per atom above another structure of this formula, a measured one (COD 9008673) in space group Fm-3m. That structure has a formation energy of −1.473 eV per atom and 20.2 Å³ per atom, and is listed with 2 atoms in its primitive cell. On its own mesh of k-points, that structure's gap is 2.5 eV in r²SCAN+rVV10.", "The relaxed crystal is itself among the listed phases, one from the Materials Project, and the Materials Project or the COD lists a sample in its space group.", "No moments survive from a start with parallel spins.", "The band gap is direct, at Γ."]}, "run_times": {"relaxation_and_ground_state": ["r²SCAN+rVV10 single point, 2 runs (4 atoms): 5 s (144 k-points, spin-polarised) and 19 s (486 k-points) on 4 vCPUs.", "r²SCAN+rVV10 relaxation (4 atoms, 144 k-points, 4 steps): 5 s on 4 vCPUs (AMD EPYC).", "r²SCAN+rVV10 single point with band energies, 2 runs (4 atoms, 144 k-points): 8 s (bands at 64 k-points) and 8 s (bands at 3 k-points) on 4 vCPUs.", "Together these used 3.0 vCPU-minutes."]}}